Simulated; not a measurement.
{"formula": "GaGeTe", "space_group": "R-3m", "property": "point defect", "of": {"defect": "Te vacancy"}, "method": {"name": "r²SCAN+rVV10 supercell at one k-point, searched from several starting structures in PBEsol, corrected for its size, and set against HSE06's band edges", "program": "VASP 6.6.1, with our DFT code for the band edges and the permittivity, and pydefect 0.10.1 for the correction", "known_error": "Seven anion vacancies' levels were 0.6 eV from measured ones on average; formation energies were 0.5 eV off for Schottky and Frenkel pairs, nearly all in halides, and a like calculation of neutral oxygen vacancies was 0.8 eV off."}, "notes": ["The remaining notes are on the crystal's structure and ground state.", "Without spin–orbit coupling, a narrow gap in r²SCAN+rVV10 of a compound of Sb, Te, Hg or Tl can be too wide as well as too narrow."], "caution": "Some of these results are doubtful; see the notes after them.", "structure": {"cell": {"a": 4.05, "c": 35.078}, "sites": [["Ga", "6c", 0, 0, 0.2472], ["Ge", "6c", 0, 0, 0.178], ["Te", "6c", 0, 0, 0.3835]], "relaxed_in": "r²SCAN+rVV10", "starting_structure": "a calculated one from the Materials Project"}, "values": {"host_band_gap_eV": 0.9, "stable_charges": [0, -1, -2], "transition_levels": [{"charges": "0/-1", "above_valence_band_eV": 0.47, "below_conduction_band_eV": 0.43}, {"charges": "-1/-2", "above_valence_band_eV": 0.53, "below_conduction_band_eV": 0.37}], "formation_energy_with_fermi_level_at_valence_band_top_eV": {"+2": 2.73, "0": 1.89, "-1": 2.36, "-2": 2.89, "-3": 4.25}, "formation_energy_with_fermi_level_in_mid_gap_eV": 1.89, "growth_for_these_energies": {"favours_the_defect": "most", "chemical_potentials_from_elements_at_0_K_eV": {"Te": -0.78}, "in_equilibrium_with": ["elemental Ge", "solid Ga₂GeTe from Alexandria"]}, "opposite_growth": {"chemical_potentials_from_elements_at_0_K_eV": {"Te": -0.24}, "in_equilibrium_with": ["elemental Ge", "solid Ga₇Te₁₀ from the Materials Project"], "adds_to_formation_energy_eV": 0.55}, "unpaired_electrons": {"0": 0, "-1": 1, "-2": 0}, "capture_of_a_carrier": {"charge_before": -1, "captures": "hole", "zero_phonon_line_eV": 0.47, "relaxation_energy_eV": 0.41, "mean_phonon_energy_meV": 10, "huang_rhys_factor": 39.3, "classical_barrier_to_nonradiative_capture_eV": 0.0, "emission_peak_if_radiative_eV": null, "emission_width_at_300_K_eV": null}}, "ground_state": {"method": "r²SCAN+rVV10", "program": "our DFT code", "energy_above_hull_meV_per_atom": 0, "magnetic_order": "none"}, "notes_on_the_results": {"notes": ["Charges from +2 to −4 were calculated, in a supercell of 48 atoms whose images lie 10.7 Å apart. There, at one mean-value k-point, away from Γ, VASP relaxed 21 defect structures with PBEsol, and then, with r²SCAN+rVV10, the best at each charge that the defect held. A relaxation stops, often at its first step in the second functional, once it is predicted to gain under 4 meV more in the first or 8 meV in the second, and that gain is counted. One that runs out of steps may have up to 50 meV left. The size correction (after Kumagai and Oba) uses a static permittivity of 8.3 to 12.7 by axis, from our DFT code's perturbation theory with r²SCAN. That functional gives this crystal a direct gap of only 0.55 eV, so the permittivity is a rough one, from a coarse k-mesh that avoids the points of high symmetry.", "Aligned by the mean electrostatic potential, HSE06's valence-band top lies 0.15 eV below r²SCAN+rVV10's, and its conduction-band bottom 0.20 eV above r²SCAN+rVV10's, whose gap is 0.54 eV with the supercell's settings. These values leave out spin–orbit coupling, which narrows the ground state's gap by 0.07 eV. Unless it is said below, a deep level stays put while those edges move, so its depth changes by that edge's shift.", "No positive state was found to be stable in the gap (though the crossing (+2/0) lies only 0.42 eV inside the valence band).", "At a charge of 0, its 3 nearest Ga (at first 2.66 Å away) move by up to 0.3 Å outwards and 0.5 Å inwards. At a charge of −1, with one unpaired electron and 37% of the atoms' spin on two Ga, its 3 nearest Ga (at first 2.66 Å away) move by 0.3 to 0.7 Å inwards. At a charge of −2, its 3 nearest Ga (at first 2.66 Å away) move about 0.5 Å inwards.", "At a charge of −1 the defect can capture a hole from the valence-band top, which frees 0.47 eV. The atoms then move, by 8.9 amu^½ Å in mass-weighted distance, and give 0.41 eV to phonons, so the emission peaks at 0.06 eV. By the forces that set off that motion, the phonons' mean energy is 10 meV, and so the Huang–Rhys factor is 39. That makes the band 0.15 eV wide at half its height in the cold, and 0.34 eV at 300 K. The two states' parabolas cross 0.00 eV up, which is the classical barrier to capture without light. Any error in HSE06's gap passes into these energies. Stiff modes rule the phonons' mean energy, so the Huang–Rhys factor is a lower bound. By these energies so much of what the capture frees goes to phonons that it would hardly give light, so its peak and width are only for information. In our tests in GaN, this method's emission peaks were 0.15 to 0.9 eV too low.", "With the Fermi level at the valence-band top, the formation energy is 5.77 eV at a charge of −4. By these runs that charge is never stable, and in a larger cell the defect may not keep it.", "The size correction reaches 2.0 eV, so the energy at a charge of −3 is less sure. The charge −1 is stable by only 0.03 eV, which is within this method's error, so it may not be stable at all."]}, "run_times": {"this_property": ["Our DFT code, r²SCAN single point, 2 runs (6 atoms): 6 s (64 k-points) and 7 s (338 k-points) on 4 vCPUs (AMD EPYC).", "Our DFT code, r²SCAN single point with band energies, 3 runs (6 atoms): from 7 s (98 k-points, bands at 4 k-points) to 13 s (169 k-points, bands at 88 k-points) on 4 vCPUs (AMD EPYC), summing to 29 s.", "Our DFT code, HSE06 single point with band energies (6 atoms, 100 k-points, bands at 2 k-points): 15 min on 16 vCPUs (AMD EPYC).", "Our DFT code, r²SCAN DFPT permittivity and Born charges with their ground state (6 atoms, 64 k-points): 5.6 min on 4 vCPUs (AMD EPYC).", "Our DFT code, r²SCAN DFPT Γ-point phonons with their ground state (6 atoms, 64 k-points): 9.0 min on 4 vCPUs (AMD EPYC).", "pydefect, finite-size charge corrections, 24 runs: 2 to 3 s each on 4 vCPUs, summing to 61 s.", "Its runs, timed or not, include those on the perfect crystal, and any on an element, but not those behind its hull of competing phases."]}}